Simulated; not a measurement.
{"formula": "SrZnAsF", "space_group": "P4/nmm", "property": "point defect", "of": {"defect": "Zn vacancy"}, "method": {"name": "DD-RSH-CAM supercell at one k-point, with the atoms held where r²SCAN left them after a search in PBEsol, and corrected for its size", "program": "VASP 6.6.1, with our DFT code for the band gap and the permittivities, and pydefect 0.10.1 for the correction", "known_error": "This sort of defect wasn't checked systematically, but donors' levels deeper than 0.1 eV were 0.4 eV from measured ones on average, and anion vacancies' 0.2 eV."}, "notes": ["Charges from +2 to −2 were calculated, in a supercell of 64 atoms whose images lie 11.6 Å apart. There, at one mean-value k-point, away from Γ, VASP relaxed 20 defect structures with PBEsol, and then, with r²SCAN, the best at each charge that the defect held. A relaxation stops, often at its first step in the second functional, once it is predicted to gain under 4 meV more in the first or 8 meV in the second, and that gain is counted. One that runs out of steps may have up to 50 meV left. The size correction (after Kumagai and Oba) uses a static permittivity of 13.1 to 17.0 by axis.", "VASP then ran DD-RSH-CAM on four of the defect's structures and on the perfect cell, with the atoms held. Those are the states that were stable in r²SCAN or might become so, and the hybrid hasn't tested any other charge. The valence-band top is the perfect cell's highest level, moved by r²SCAN's step from its k-point to the true top, and the gap of 2.0 eV is DD-RSH-CAM's by our DFT code. DD-RSH-CAM's share of exact exchange falls from 100% at short range to 15% at long range, which is the inverse of the crystal's electronic permittivity, and is half way between at 0.4 Å.", "In our tests on seven alkali halides, DD-RSH-CAM's gap was within 0.45 eV of the measured one in five, and 0.8 and 1.3 eV too wide in the two fluorides. So this gap may be too wide, and levels may lie nearer one edge or both than is given."], "caution": "Some of these results are doubtful; see the notes after them.", "structure": {"origin_choice": 2, "cell": {"a": 4.099, "c": 9.124}, "sites": [["Sr", "2c", 0.25, 0.25, 0.3468], ["Zn", "2a", 0.75, 0.25, 0], ["As", "2c", 0.25, 0.25, 0.8318], ["F", "2b", 0.75, 0.25, 0.5]], "relaxed_in": "r²SCAN", "starting_structure": "a calculated one from the Materials Project"}, "values": {"host_band_gap_eV": 1.96, "stable_charges": null, "transition_levels": [{"charges": "0/-2", "above_valence_band_eV": null, "below_conduction_band_eV": null}]}, "ground_state": {"method": "r²SCAN", "program": "our DFT code", "energy_above_hull_meV_per_atom": 0, "magnetic_order": "none"}, "notes_on_the_results": {"notes": ["A carrier that is widely spread in r²SCAN isn't shown to be localised in the hybrid. In so small a cell its exchange with itself and the size correction then make its level too deep, so that isn't settled. In our tests such acceptors came out 0.15 to 0.35 eV deeper than measured.", "A charge of +2 isn't counted, since its last carriers may belong to the host, and stay near the defect only in so small a cell. But it may be a real state of the defect.", "As the Fermi level rises through the gap, the defect's charge seems to go from +2 to 0, then −2. (+2/0) isn't settled, and came out 0.12 eV above the valence-band top and 1.83 eV below the conduction-band bottom. It takes more than one electron at once, and there the charge +1 lies at most 0.12 eV higher (which is what a free hole adds to the charge of 0), so the size of any negative U isn't known. (0/−2) isn't settled, and came out 0.36 eV above the valence-band top and 1.60 eV below the conduction-band bottom. It takes more than one electron at once (negative U), and there the charge −1 lies 0.20 eV higher by a hydrogen-like estimate.", "Counting from the valence-band top, the study from r²SCAN's energies, in HSE06's gap of 1.5 eV, has (0/−1) shallow, about 0.04 eV from the valence-band top by a hydrogen-like model; (−1/−2) shallow, about 0.16 eV from the valence-band top by a hydrogen-like model.", "At a charge of −2, its 4 nearest As (at first 2.56 Å away) move about 0.05 Å outwards, and its 4 nearest Zn (at first 2.90 Å away) move about 0.2 Å inwards. At a charge of 0, its 4 nearest As (at first 2.56 Å away) move by up to 0.2 Å outwards and 0.8 Å inwards, and its 4 nearest Zn (at first 2.90 Å away) move by up to 0.5 Å outwards and 0.2 Å inwards, and two As have formed a bond of 2.65 Å. At a charge of +2, one As atom nearby moves 2.3 Å, into the empty site, and then has 3 As at 2.57 to 2.73 Å and 4 Zn at 2.87 to 3.11 Å.", "In DD-RSH-CAM some of the charge is in a band at a charge of −1, so that state is left out.", "At a charge of 0 or above, the vacancy's holes can bond the anions around it in many ways. So further starting structures brought those anions together, or moved one towards the empty site. The most promising new structures, if any, were also relaxed in r²SCAN, and count where it finds them clearly lower. A still lower one isn't ruled out. That near the valence-band top, and at so high a charge, (+2/0) may not lie in the gap at all, given the error of the correction for the cell's size.", "These further numbers aren't settled. A state at a charge of −1 isn't counted, since some of the charge is in a band. If it is counted, then by DD-RSH-CAM's own states, at +2, 0, −1 and −2, (+2/−1) lies 0.11 eV above the valence-band top, and (−1/−2) lies 0.65 eV above the valence-band top. The energy of so spread a hole depends on the cell. At its one k-point, the perfect crystal's highest filled level lies 0.03 eV below the valence-band top, and the hole gains up to 0.25 eV by exchange with itself.", "At a charge of +2 it has in effect become As on Zn's site beside a vacancy of As. No barrier to that change was calculated, so a plain vacancy may persist, with other levels. Only the nearest neighbours are listed, so longer bonds may be left out.", "The remaining notes are on the crystal's structure and ground state.", "At its size, the gap in r²SCAN is typically 20 to 40% too narrow, by our tests, and can be under half the real one."]}, "run_times": {"this_property": ["Our DFT code, r²SCAN DFPT permittivity and Born charges with their ground state (8 atoms, 144 k-points, 1,152-point k-mesh for the density and further k-points of its own for the field's response): 59 s on 16 vCPUs (AMD EPYC).", "Our DFT code, RPA@r²SCAN dielectric matrix at one q-point with its ground state (8 atoms, 4 k-points, 639 empty bands, 150 eV screening cutoff): 10 s on 16 vCPUs (AMD EPYC).", "Our DFT code, DD-RSH-CAM single point (8 atoms, 147 k-points): 42 s on 16 vCPUs (AMD EPYC).", "Our DFT code, r²SCAN single point (8 atoms, 64 k-points): 6 s on 4 vCPUs (AMD EPYC).", "Our DFT code, HSE06 single point (8 atoms, 147 k-points): 24 s on 16 vCPUs (AMD EPYC).", "Our DFT code, r²SCAN single point with band energies (8 atoms, 128 k-points, bands at 4 k-points): 12 s on 4 vCPUs (Intel Xeon).", "Our DFT code, r²SCAN DFPT Γ-point phonons, permittivity and Born charges with their ground state (8 atoms, 144 k-points, 1,152-point k-mesh for the density and further k-points of its own for the field's response): 74 s on 16 vCPUs (AMD EPYC).", "pydefect, finite-size charge corrections, 21 runs: 2 to 3 s each on 4 vCPUs (Intel Xeon), summing to 43 s.", "Its runs, timed or not, include those on the perfect crystal, and the semilocal search for the defect's structures."]}}